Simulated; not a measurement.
{"formula": "Zr4CoN2", "space_group": "Cmcm", "property": "magnetic moments under pressure", "method": {"name": "r²SCAN, from cells of slightly less and more volume with the shape and atoms relaxed, at 0 K", "program": "dft", "known_error": "In our tests of r²SCAN on three strongly magnetic metals, the net moment's fall with pressure was within 12% of the measured one in two of them, but three times too small in YFe₂, and in 29 crystals whose d ln m/d ln V was 1 or more, another meta-GGA found no magnetic order in half, and typically differed by a factor of two in the rest."}, "notes": ["The remaining notes are on the crystal's structure and ground state.", "r²SCAN can give a metal moments that are too large, or that the real one lacks, and can choose the wrong order."], "values": {"log_moment_slope_with_log_volume": 5.89, "hydrostatic_bulk_modulus_GPa": 179}, "structure": {"cell": {"a": 3.273, "b": 11.01, "c": 11.67}, "sites": [["Zr", "4a", 0, 0, 0], ["Zr", "4c", 0, 0.4336, 0.25], ["Zr", "8f", 0, 0.2684, 0.6113], ["Co", "4c", 0, 0.1117, 0.25], ["N", "8f", 0, 0.3662, 0.0595]], "relaxed_in": "r²SCAN", "starting_structure": "a calculated one from the Alexandria database"}, "ground_state": {"method": "r²SCAN", "program": "dft", "energy_above_hull_meV_per_atom": 1, "magnetic_order": "antiferromagnetic"}, "notes_on_the_results": {"notes": ["With 2% less and more volume (steps of 0.02 in ln V), and the shape and atoms relaxed, in the same magnetic order, the pressure changes by +3.72 and −3.44 GPa, which is a bulk modulus of 179 GPa. Each 1% of volume changes a by 0.32%, b by 0.33% and c by 0.35%.", "The integral of the spin density's size, which is 0.21 μB per atom, changes by −12.73% when squeezed and by +10.85% when stretched, so d ln m/d ln V is 5.89."]}, "run_times": {"this_property": ["r²SCAN relaxation in a fixed cell, 6 runs (28 atoms, 198 k-points, spin-polarised): from 2.5 min to 4.3 min (both of those: 3 steps) on 16 vCPUs, summing to 19 min."]}}